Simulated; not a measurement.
{"formula": "MgSiAs2", "space_group": "I-42d", "property": "surface energy and band edges", "of": {"face": "(1 0 1)", "terminations": ["As, with Mg at 0.65 Å beneath it as cut", "Mg, with As at 0.84 Å beneath it as cut"]}, "method": {"name": "r²SCAN on a slab", "program": "dft"}, "notes": ["The cut breaks 8.3 Mg–As (2.62 Å) and 2.8 Si–As (2.36 Å) bonds per nm², for the two new faces together.", "The slab's two sides differ, so its energy and stress are their means, and any pair of numbers is in the order of the terminations.", "The slab is bare and stoichiometric. A learned potential (PET-OMat) chose its cut.", "The remaining notes are on the crystal's structure and ground state.", "The gap in r²SCAN is typically 20 to 30% too narrow, by our tests."], "caution": "Some of these results are doubtful; see the notes after them.", "values": {"mean_surface_energy_J_per_m2": null, "ionisation_energy_eV": null, "electron_affinity_eV": null}, "structure": {"cell": {"a": 5.917, "c": 10.686}, "sites": [["Mg", "4a", 0, 0, 0], ["Si", "4b", 0, 0, 0.5], ["As", "8d", 0.2865, 0.25, 0.125]], "relaxed_in": "r²SCAN", "starting_structure": "a calculated one from the Materials Project", "slab": {"atoms": 32, "thickness_A": 20.7, "surface_cell": {"a": 5.92, "b": 6.79, "gamma": 115.8}}}, "ground_state": {"method": "r²SCAN", "program": "dft", "energy_above_hull_meV_per_atom": 0, "magnetic_order": "none"}, "notes_on_the_results": {"notes": ["As cut, the slab has an electric field inside, from a polar cut or from charge that passes between its sides, and it wasn't relaxed. Another termination of this face needn't have one. Such a field tilts a slab's levels, and makes its energy depend on its thickness. So its figures are unreliable, and none is given as a value."], "on_the_method": {"known_error": "None applies, since it gives no value."}}, "run_times": {"this_property": ["The learned potential PET-OMat, first guess at the structure, which DFT may not use (8 atoms): 8 s on 4 vCPUs (Intel Xeon).", "The learned potential PET-OMat, screening and relaxations of candidate slabs, 3 runs (at most 128 atoms): from 50 s (1 face) to 6.0 min (13 faces) on 16 vCPUs, summing to 7.7 min.", "r²SCAN relaxation in a fixed cell, 8 runs (cell with vacuum): from 35 s (24 atoms, 9 k-points, 3 steps) to 12 min (64 atoms, 12 k-points, 6 steps) on 16 vCPUs (AMD EPYC), summing to 34 min.", "r²SCAN single point, 9 runs: from 11 s (8 atoms, 54 k-points) to 4.0 min (8 atoms, 1,040 k-points) on 4 vCPUs, summing to 10 min.", "r²SCAN single point, 19 runs: from 12 s (16 atoms, 105 k-points) to 8.3 min (64 atoms, 48 k-points, cell with vacuum) on 16 vCPUs, summing to 30 min.", "r²SCAN single point with band energies, 4 runs (cell with vacuum): from 3.1 min (40 atoms, 9 k-points, bands at 20 k-points) to 5.2 min (64 atoms, 15 k-points, bands at 18 k-points) on 16 vCPUs, summing to 18 min.", "r²SCAN single point with band energies (8 atoms, 75 k-points, bands at 1 k-point): 10 s on 4 vCPUs (Intel Xeon).", "HSE06 single point with band energies (8 atoms, 75 k-points, bands at 3 k-points): 28 s on 16 vCPUs (AMD EPYC).", "HSE06 single point, 4 runs (cell with vacuum): from 1.8 min (24 atoms, 4 k-points) to 1.8 h (48 atoms, 6 k-points) on 16 vCPUs (AMD EPYC), summing to 2.5 h.", "Together these used 65 vCPU-hours.", "These runs were for 6 cuts of its faces together."]}}